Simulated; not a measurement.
{"formula": "Ba2MgSe3", "space_group": "Pnma", "property": "relaxed structure and formation energy", "method": {"name": "r²SCAN+rVV10", "program": "dft"}, "notes": ["A learned potential took the relaxation's first steps, and DFT finished it. No distortion of lower symmetry was looked for, except any that an order of spins or orbitals brings, so the crystal may be unstable against one.", "The hull is built from a list of measured and predicted phases of these elements, in the same method. Most of those were relaxed by a learned potential and then loosely by DFT, which in a few left the potential's cell as it was.", "A label such as Ba1 counts that element's sites, in the structure's order.", "The formation energy is relative to bcc Ba, hcp Mg and trigonal Se.", "Our list of phases has no other structure of this formula, so none was compared.", "The gap in r²SCAN+rVV10 is typically 20 to 30% too narrow, by our tests."], "values": {"formation_energy_eV_per_atom": -2.096, "energy_above_hull_meV_per_atom": 0, "cohesive_energy_eV_per_atom": 4.49, "band_gap_eV": 2.38, "gap_is_direct": true, "least_direct_gap_eV": 2.38, "density_g_per_cm3": 4.85, "volume_Å3_per_atom": 30.59, "magnetic_order": "none", "dimensions_of_bonding": 3, "is_polar": false, "nearest_neighbours_Å": {"Mg–Se": 2.55, "Ba–Se": 3.22}, "neighbours": {"Ba1": "7 Se (4 at 3.30, 2 at 3.39 and 1 at 3.42 Å)", "Ba2": "7 Se at 3.22 to 3.55 Å", "Mg": "4 Se (1 at 2.55, 1 at 2.57 and 2 at 2.61 Å) [MgSe₄ tetrahedron, angles 103 to 118°]", "Se1": "2 Mg at 2.61 Å (118° apart) and 4 Ba (2 at 3.40, 1 at 3.42 and 1 at 3.55 Å)", "Se2": "1 Mg at 2.57 Å and 5 Ba (4 at 3.30 and 1 at 3.31 Å)", "Se3": "1 Mg at 2.55 Å and 5 Ba (2 at 3.22, 1 at 3.35 and 2 at 3.39 Å)"}, "shortest_distances_of_other_pairs_Å": {"Ba–Mg": 3.81}, "lowest_mixture_of_other_formulas": [{"formula": "BaSe", "space_group": "Fm-3m", "share_of_atoms": 0.667, "formation_energy_eV_per_atom": -2.395, "structure_is_from": "the Materials Project"}, {"formula": "MgSe", "space_group": "Fm-3m", "share_of_atoms": 0.333, "formation_energy_eV_per_atom": -1.473, "structure_is_from": "the Materials Project"}], "energy_above_that_mixture_meV_per_atom": -8}, "structure": {"cell": {"a": 9.201, "b": 4.477, "c": 17.824}, "sites": [["Ba", "4c", 0.08, 0.25, 0.2137], ["Ba", "4c", 0.2363, 0.25, 0.9563], ["Mg", "4c", 0.1247, 0.25, 0.6319], ["Se", "4c", 0.0066, 0.25, 0.4018], ["Se", "4c", 0.1822, 0.25, 0.7728], ["Se", "4c", 0.3762, 0.25, 0.5723]], "relaxed_in": "r²SCAN+rVV10", "before_relaxation": {"source": "a calculated one from the Alexandria database", "space_group": "Pnma", "cell": {"a": 9.342, "b": 4.529, "c": 18.04}, "sites": [["Ba", "4c", 0.0811, 0.25, 0.2145], ["Ba", "4c", 0.2367, 0.25, 0.9571], ["Mg", "4c", 0.1253, 0.25, 0.6323], ["Se", "4c", 0.0063, 0.25, 0.4019], ["Se", "4c", 0.1805, 0.25, 0.773], ["Se", "4c", 0.3751, 0.25, 0.5725]]}}, "notes_on_the_results": {"notes": ["Through its 7 Se, Ba1 shares faces with 2 Ba, edges with 7 Ba and 4 Mg, and corners with 7 Ba. Through its 7 Se, Ba2 shares edges with 11 Ba and 3 Mg, and corners with 3 Ba and 4 Mg. Through its 4 Se, Mg shares edges with 7 Ba, and corners with 4 Ba and 2 Mg (Mg–Se–Mg 118°).", "The relaxed crystal is itself among the listed phases, one built by analogy with a form of Ba₂ZnSe₃.", "No moments survive from a start with parallel spins.", "The band gap is direct, at Γ."], "on_the_method": {"known_error": "On compounds with a large volume per atom in our tests, it missed measured formation enthalpies by 0.06 eV per atom and volumes by 1.7% on average. Its competing phases and elements may have used any of our builds. Put on one zero, their energies agreed within 0.13 meV per atom in nine of ten, but about one magnetic run in fifty ended in another state."}}, "run_times": {"relaxation_and_ground_state": ["The learned potential PET-MAD, first guess at the structure, which DFT may not use (24 atoms): 13 s on 4 vCPUs (AMD EPYC).", "r²SCAN+rVV10 single point (24 atoms, 12 k-points, spin-polarised): 33 s on 4 vCPUs (AMD EPYC).", "r²SCAN+rVV10 single point (24 atoms, 56 k-points): 15 s on 16 vCPUs (AMD EPYC).", "r²SCAN+rVV10 relaxation (24 atoms, 12 k-points, 5 steps): 14 s on 16 vCPUs (AMD EPYC).", "r²SCAN+rVV10 single point with band energies (24 atoms, 12 k-points, bands at 32 k-points): 18 s on 16 vCPUs (AMD EPYC).", "r²SCAN+rVV10 single point with band energies (24 atoms, 12 k-points, bands at 4 k-points): 24 s on 4 vCPUs (AMD EPYC).", "Together these used 17 vCPU-minutes."]}}